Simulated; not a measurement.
{"formula": "Mg3Rh3Bi", "space_group": "R-3m", "property": "plasma frequency and Fermi velocity", "method": {"name": "r²SCAN", "program": "The DFT code and BoltzTraP2 26.3.1", "known_error": "In our tests on 28 metals, its plasma frequencies missed the measured ones by 13% in the median and were mostly too high, most of all in the magnets Fe and FeSn, at 1.7 and 2.6 times the measured."}, "notes": ["BoltzTraP2 interpolated the bands from 489 irreducible k-points. The sums over the Fermi surface are at 300 K, without spin–orbit coupling. The plasma frequency is Drude's, unscreened. All electrons are taken to have one mean free path λ, which isn't calculated. Correlations that make electrons heavier are left out."], "structure": {"cell": {"a": 8.907, "c": 5.408}, "sites": [["Mg", "9d", 0.5, 0, 0.5], ["Rh", "9e", 0.5, 0, 0], ["Bi", "3b", 0, 0, 0.5]], "relaxed_in": "r²SCAN", "starting_structure": "a calculated one from the Alexandria database"}, "values": {"plasma_frequency_eV": 3.46, "rms_fermi_velocity_1e5_m_per_s": 3.99, "resistivity_times_mean_free_path_1e-16_ohm_m2": 18.7, "lowest_plasma_frequency_eV": 3.42, "highest_plasma_frequency_eV": 3.48, "resistivity_times_mean_free_path_along_best_axis_1e-16_ohm_m2": 17.2, "resistivity_times_mean_free_path_along_worst_axis_1e-16_ohm_m2": 22.5}, "ground_state": {"method": "r²SCAN", "program": "dft", "energy_above_hull_meV_per_atom": 41, "magnetic_order": "none"}, "notes_on_the_results": {"notes": ["The plasma frequency is 3.48 eV in the ab plane and 3.42 along c, with a root mean square of 3.46. On their own k-mesh, these sums have 0.51 states per eV and atom at the Fermi level.", "The resistivity times λ is 17.2 × 10⁻¹⁶ Ω m² in the ab plane and 22.5 along c, with a harmonic mean of 18.7."]}, "run_times": {"this_property": ["r²SCAN single point with band energies, 2 runs (7 atoms, 392 k-points): 11 s (bands at 85 k-points) and 17 s (bands at 189 k-points) on 4 vCPUs (AMD EPYC).", "r²SCAN single point with band energies, 3 runs (7 atoms, 392 k-points): from 10 s (bands at 489 k-points) to 11 s (bands at 320 k-points) on 16 vCPUs (AMD EPYC), summing to 31 s.", "BoltzTraP2, band interpolation and Boltzmann transport, 3 runs (7 atoms, 4 bands): from 8 s (189 irreducible k-points) to 9 s (85 irreducible k-points) on 4 vCPUs (Intel Xeon), summing to 25 s.", "Together these used 12 vCPU-minutes."]}}